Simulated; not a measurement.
{"formula": "KAg2MnBr6", "space_group": "P1", "property": "refractive index and optical absorption", "method": {"name": "r²SCAN+U+rVV10 by independent particles, moved to HSE06's gap, without excitons, local fields, phonons or spin–orbit coupling", "program": "dft", "known_error": "Our tests don't cover a spectrum that fails its checks."}, "notes": ["HSE06 can hold up moments and open a false gap in a compound that is really a metal, as many with one d electron or a mixed valence are.", "The remaining notes are on the crystal's structure and ground state.", "In our tests on five chlorides and bromides, the gap in r²SCAN with a U was up to 1.5 eV too narrow.", "r²SCAN+U+rVV10 can choose the wrong magnetic order, or give one to a crystal that really has none."], "caution": "Some of these results are doubtful; see the notes after them.", "values": {"refractive_index_at_589_nm": null, "onset_of_direct_absorption_at_1_per_μm_eV": null}, "structure": {"cell": {"a": 6.742, "b": 6.757, "c": 7.882, "alpha": 83.61, "beta": 74.49, "gamma": 63.5}, "sites": [["K", "1a", 0, 0, 0], ["Ag", "1a", 0.142, 0.0445, 0.4964], ["Ag", "1a", 0.8046, 0.6947, 0.5025], ["Mn", "1a", 0.4777, 0.3615, 0.5002], ["Br", "1a", 0.1063, 0.3496, 0.7145], ["Br", "1a", 0.2039, 0.6931, 0.3112], ["Br", "1a", 0.4374, 0.6631, 0.7128], ["Br", "1a", 0.5197, 0.0647, 0.2843], ["Br", "1a", 0.7426, 0.0351, 0.6939], ["Br", "1a", 0.8409, 0.3926, 0.2865]], "relaxed_in": "r²SCAN+U+rVV10 (U = 1.7 eV on Mn)", "starting_structure": "a calculated one from the Alexandria database"}, "ground_state": {"method": "r²SCAN+U+rVV10", "program": "dft", "energy_above_hull_meV_per_atom": 51, "magnetic_order": "antiferromagnetic"}, "notes_on_the_results": {"notes": ["The unshifted direct gap is under 0.15 eV. The dipoles grow as one over that gap, and a shift doesn't shrink them, so the absorption near the edge can be far too high. So none of the figures in these notes is given as a value.", "Optical spectrum by independent particles, in the DFT code with r²SCAN+U+rVV10, without excitons, local fields, phonons or spin–orbit coupling. Every transition is moved up by 0.27 eV, which makes the least direct gap 0.41 eV, as in HSE06. The band gap in HSE06 is 0.39 eV, and without phonons nothing is absorbed between the two.", "The transition across r²SCAN+U+rVV10's least direct gap is weak: its Kane energy 2|p|²/m is 0.23 eV, as a mean over polarisations. No transition at that point up to 3.0 eV higher has a mean Kane energy of 1 eV. But absorption is strong just above that gap, from transitions at other k-points, so this one doesn't describe the edge, which is given no Kane energy.", "Averaged over polarisations, absorption reaches 1 per μm (10⁴ cm⁻¹) at 0.41 eV, which is 0.02 eV above the band gap of 0.39 eV, and 10 per μm at 0.41 eV. At 589 nm (2.10 eV) it is 5.5 per μm.", "The polarisations' onsets lie close together: their spread, from where one reaches 1 per μm to where all do, is 0.03 eV.", "Up to 7 eV, the mean ε₂, smoothed by 0.1 eV, has peaks of 52 at 0.5 eV, 2.0 at 1.7 eV, 1.5 at 2.3 eV and 0.35 at 3.3 eV.", "With the ions held, the mean permittivity is 23.82 in the static limit, for a long-wave index of 4.88 and a birefringence of 5.794. At 589 nm the mean refractive index is 1.55 (1.06 at 31° from b, 1.71 at 62° from a and 1.87 at 29° from c), with a birefringence of 0.804. That photon's energy lies above the direct gap, so the index there is the real part of a complex one, and can change fast with the wavelength. The mean index rises by 0.0290 from 656 to 486 nm, for an Abbe number of 19.5, which doesn't count, since the crystal absorbs at or near those wavelengths.", "Sunlight (AM1.5G) offers 67.1 mA/cm² above the band gap of 0.39 eV, of which a film 500 nm thick on a mirror, with no reflection at its front, absorbs 62.6. With only the radiative loss of a perfect absorber with that gap, the film's efficiency would be 8.5%.", "The shift exceeds the gap that it corrects, so the strength of the absorption near the edge is uncertain. In a magnet one shift for all transitions is crude, and those within an ion's own shell, which colour many such crystals, are missing.", "The remaining notes are on the crystal's structure and ground state.", "The crystal's relaxation moved far from the starting structure."]}, "run_times": {"this_property": ["HSE06 single point with band energies, 3 runs (20 atoms, 12 k-points, spin-polarised): from 1.9 min (bands at 7 k-points) to 2.1 min (bands at 14 k-points) on 32 vCPUs (Intel Xeon), summing to 6.1 min.", "PBEsol+U single point, 2 runs (20 atoms, 6 k-points, spin-polarised): 16 to 20 s each on 4 vCPUs (Intel Xeon).", "PBEsol+U search for the lowest filling of the orbitals (20 atoms, 6 k-points, spin-polarised, light settings): 25 s on 4 vCPUs (Intel Xeon).", "r²SCAN+U+rVV10 single point with independent-particle optics (20 atoms, 160 k-points, 80-point k-mesh for the optics, 222 bands, k·p interpolation between the k-points, spin-polarised): 6.5 min on 16 vCPUs (Intel Xeon).", "r²SCAN+U+rVV10 single point with independent-particle optics (20 atoms, 160 k-points, 1 k-point for the optics, 37 empty bands, spin-polarised): 7.7 min on 16 vCPUs (Intel Xeon).", "Together these used 7.1 vCPU-hours."]}}